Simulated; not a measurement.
{"formula": "LiRh3", "space_group": "Imm2", "property": "plasma frequency and Fermi velocity", "method": {"name": "r²SCAN", "program": "The DFT code and BoltzTraP2 26.3.1", "known_error": "In our tests on 28 metals, its plasma frequencies missed the measured ones by 13% in the median and were mostly too high, most of all in the magnets Fe and FeSn, at 1.7 and 2.6 times the measured."}, "notes": ["BoltzTraP2 interpolated the bands from 1737 irreducible k-points. The sums over the Fermi surface are at 300 K, without spin–orbit coupling. The plasma frequency is Drude's, unscreened. All electrons are taken to have one mean free path λ, which isn't calculated. Correlations that make electrons heavier are left out."], "caution": "The crystal's structure or ground state is in some doubt; see the notes after the results.", "values": {"plasma_frequency_eV": 6.6, "rms_fermi_velocity_1e5_m_per_s": 5.27, "resistivity_times_mean_free_path_1e-16_ohm_m2": 6.55, "lowest_plasma_frequency_eV": 4.91, "highest_plasma_frequency_eV": 8.2, "resistivity_times_mean_free_path_along_best_axis_1e-16_ohm_m2": 4.64, "resistivity_times_mean_free_path_along_worst_axis_1e-16_ohm_m2": 10.1}, "structure": {"cell": {"a": 2.653, "b": 8.577, "c": 4.649}, "sites": [["Li", "2a", 0, 0, 0], ["Rh", "2b", 0, 0.5, 0.0105], ["Rh", "4d", 0, 0.2445, 0.3164]], "relaxed_in": "r²SCAN", "starting_structure": "a calculated one from the Materials Project"}, "ground_state": {"method": "r²SCAN", "program": "dft", "energy_above_hull_meV_per_atom": 0, "magnetic_order": "none"}, "notes_on_the_results": {"notes": ["The plasma frequency is 8.20 eV along a, 6.28 along c and 4.91 along b, with a root mean square of 6.60. On their own k-mesh, these sums have 0.79 states per eV and atom at the Fermi level.", "The resistivity times λ is 4.64 × 10⁻¹⁶ Ω m² along a, 6.98 along c and 10.1 along b, with a harmonic mean of 6.55.", "The remaining notes are on the crystal's structure and ground state.", "Learned potentials relaxed some other structures of this formula and put them higher, and DFT didn't calculate them, so one may still be lower."]}, "run_times": {"this_property": ["r²SCAN single point with band energies, 4 runs (4 atoms, 960 k-points): from 14 s (bands at 320 k-points) to 19 s (bands at 639 k-points) on 4 vCPUs (AMD EPYC), summing to 64 s.", "r²SCAN single point with band energies (4 atoms, 960 k-points, bands at 1,737 k-points): 12 s on 16 vCPUs (AMD EPYC).", "BoltzTraP2, band interpolation and Boltzmann transport, 3 runs (4 atoms, 5 bands): from 15 s (244 irreducible k-points) to 37 s (1,737 irreducible k-points) on 4 vCPUs (AMD EPYC), summing to 68 s.", "Together these used 12 vCPU-minutes."]}}